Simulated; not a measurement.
{"material": "amorphous SiO₂/largely crystalline HfO₂ with an oxide layer of 75% Ce and 25% Ac", "family": "dipole layers between amorphous silica and largely crystalline hafnia", "design": {"dopant": "Ac", "codopant": "Ce", "share": 75}, "added_cations_1e14_per_cm2": {"Ac": 1.81, "Ce": 5.44}, "method": "Learned potentials made this structure. NEP89 quenched the two films, and PET-MAD relaxed them, and then, with every mass set to 25 u, melted the middle of the stack at 5000 K, held it at 3200 K for 4.5 ps, cooled it to 1400 K in 9 ps and then to 100 K, and relaxed it. r²SCAN at 500 eV (PAW, Γ point, dipole correction) then relaxed it for up to 12 steps, towards 0.12 eV/Å. Atoms tagged 0 stayed where the potentials put them, and those tagged 2 moved as one body. The undoped stacks' and crystalline oxides' values were calculated beforehand in the DFT code, with the same PAW files. A threshold shift is the vacuum step of a blank, which is the same stack with a layer of HfO₂, less this stack's.", "check_against_measurements": "This method missed its check: for six elements, differences between mean shifts were 0.32 V off, where 0.25 was allowed and predicting no change gives 0.44. That supports a large change's direction, and not its size. The other quantities are unchecked. No measured shift was compared for Ac. No measured shift was compared for Ce.", "limits": "There is no silicon channel, gate metal or fixed charge, and the layer was put at the interface by hand. The potentials have no explicit long-range electrostatics. PET-MAD's energies favour large dipoles more than r²SCAN's do, so it probably exaggerates differences between layers. The slab's free faces can set its gap. The melt's height is fixed by an assumed volume for each oxide, which the added thickness mostly repeats.", "note": "This is one small glass. Its step scatters from glass to glass by 0.6 to 1.2 V, depending on the layer, so only the mean of many is a prediction. A state's shares are as the DFT code divides it among the atoms, and another division would give other shares.", "zero_of_the_shifts": "The blank only adds HfO₂ to HfO₂, which should shift nothing, yet its vacuum step lies 0.26 ± 0.05 V from that of the stack with no layer, for an unknown cause. So the zero of these shifts is unsure by about that much, and those from the blank were mostly more negative than the measured ones.", "threshold_shift_of_all_cells_V": {"mean": -0.595, "standard_error": 0.069, "cells": 121, "mean_from_the_stack_with_no_layer": -0.328}, "r2SCAN": {"vacuum_step_hafnia_less_silica_eV": -0.981, "slab_gap_eV": 1.743, "highest_filled_state_shares": {"O": 0.93, "Si": 0.01, "Hf": 0.02, "Ce": 0.02, "Ac": 0.02}, "lowest_empty_state_shares": {"O": 0.04, "Si": 0.0, "Hf": 0.0, "Ce": 0.96, "Ac": 0.0}, "threshold_shift_V": -0.017, "largest_force_left_eV_per_angstrom": 0.089, "dopants": {"Ac": {"effective_coordination_number": 4.63, "oxygen_bond_angstrom": 2.467, "share_of_its_oxygens_on_Si": 0.44, "share_of_its_oxygens_on_Hf": 0.44}, "Ce": {"effective_coordination_number": 5.07, "oxygen_bond_angstrom": 2.219, "share_of_its_oxygens_on_Si": 0.24, "share_of_its_oxygens_on_Hf": 0.56}}, "Si_O_Si_bridges": 42, "oxygens_on_one_Si": 12, "O_O_bonds": 0}, "structure_from_the_learned_potentials": {"cell_angstrom": [10.5, 10.5, 30.0], "elements": "O O Si Si Si Si O Si O O O Si O O O O O O O O Si Si Si Si O O O O O O O Si O O O O O O Si O Si O O O Si Si Si Si O O Si Si Si O O O Si O O O O O O Si Si Si O O O O O O Hf O O O Hf O Hf O O Hf Hf O Hf O O O O Hf O Hf Hf O O O O O O O O O O O O O O O O Hf O O Hf Hf O Hf O O O O Hf Hf Hf O Hf Hf Hf Hf O O O O O O Hf O O O O Hf Hf O O Hf O Ce O Ce O O O O Ce Ce Ce O O Ac Ac O O O O O O Ce O", "tags": "01000011111001110101001001000010001001101101101111101111101100010011000011211122222122212221112211222121211111121222211212121221121122211211212111111111111111111111111", "positions_angstrom": [[1.488, 1.186, 7.151], [3.868, 1.461, 10.275], [5.208, 3.607, 6.495], [2.001, 6.512, 8.716], [0.108, 1.765, 7.846], [2.524, 10.424, 6.925], [9.155, 2.847, 11.322], [1.888, 7.373, 11.728], [4.6, 5.336, 10.239], [2.839, 0.777, 12.605], [7.317, 0.943, 14.507], [10.142, 4.735, 8.145], [2.964, 9.984, 8.444], [1.686, 8.961, 12.02], [4.522, 9.504, 10.43], [6.982, 9.58, 11.231], [0.076, 7.246, 5.352], [6.183, 3.234, 13.799], [6.92, 10.474, 6.364], [5.122, 9.073, 13.15], [5.449, 0.636, 6.698], [6.545, 5.991, 6.637], [4.723, 6.222, 11.606], [3.738, 6.014, 6.36], [5.057, 3.62, 8.111], [5.404, 1.153, 12.512], [7.717, 6.801, 5.881], [5.443, 2.107, 6.018], [2.614, 6.814, 5.527], [1.752, 9.341, 5.993], [2.046, 7.208, 10.129], [5.653, 4.68, 9.175], [9.348, 0.839, 7.336], [1.266, 7.563, 7.72], [9.074, 8.261, 10.734], [9.539, 5.99, 7.325], [3.376, 6.123, 7.945], [5.833, 7.381, 11.325], [8.296, 4.132, 10.65], [9.103, 8.836, 6.466], [5.513, 8.994, 11.616], [0.328, 1.802, 9.461], [10.342, 3.314, 7.365], [1.058, 10.231, 14.25], [5.96, 1.634, 13.983], [9.23, 7.217, 6.281], [3.979, 1.666, 11.893], [7.757, 8.162, 17.01], [6.757, 3.916, 10.155], [9.11, 4.462, 9.321], [9.945, 1.502, 10.79], [4.172, 0.146, 9.323], [4.778, 4.027, 13.525], [4.878, 1.446, 15.199], [8.468, 5.243, 11.798], [9.058, 6.306, 14.118], [1.492, 10.406, 12.712], [7.96, 9.428, 8.561], [0.301, 0.828, 12.001], [8.844, 0.464, 10.35], [6.523, 4.466, 6.069], [3.907, 4.44, 5.932], [3.986, 0.092, 6.178], [8.223, 9.498, 10.16], [1.427, 7.761, 6.103], [8.323, 10.082, 7.134], [3.937, 4.159, 14.874], [5.303, 5.386, 12.846], [5.176, 6.732, 6.17], [1.083, 5.178, 8.756], [6.45, 5.825, 8.287], [5.37, 0.556, 8.317], [7.566, 1.79, 20.581], [5.776, 5.659, 20.96], [7.511, 4.293, 22.826], [2.217, 0.477, 20.958], [5.709, 9.693, 19.27], [2.202, 2.974, 20.682], [7.512, 8.074, 24.205], [0.517, 6.827, 22.624], [4.012, 4.298, 22.836], [5.762, 5.409, 23.109], [4.01, 8.076, 24.211], [0.335, 8.292, 18.658], [5.762, 0.165, 23.118], [0.512, 4.298, 22.835], [9.261, 1.528, 24.598], [2.372, 4.308, 17.164], [2.261, 1.532, 24.605], [4.011, 2.828, 24.229], [5.762, 1.53, 24.596], [0.508, 7.079, 20.443], [7.46, 6.997, 20.488], [4.242, 8.331, 18.801], [2.262, 9.225, 24.642], [2.262, 3.977, 24.648], [0.379, 0.416, 18.914], [5.772, 2.918, 20.593], [9.258, 3.973, 24.647], [0.514, 9.552, 22.826], [4.004, 1.579, 22.642], [5.823, 8.199, 20.737], [2.26, 6.782, 24.589], [9.228, 1.763, 16.482], [7.51, 1.575, 22.64], [9.284, 0.407, 20.95], [2.263, 5.689, 20.939], [4.085, 5.558, 19.049], [0.395, 3.149, 18.801], [5.781, 4.296, 19.146], [7.372, 8.322, 18.665], [4.0, 6.828, 22.625], [9.304, 9.646, 19.137], [0.514, 8.075, 24.21], [5.764, 9.221, 24.637], [2.262, 0.171, 23.123], [7.512, 9.548, 22.819], [2.258, 8.139, 20.473], [5.808, 3.418, 17.203], [4.01, 9.552, 22.826], [3.923, 1.764, 20.503], [0.511, 2.828, 24.23], [2.279, 4.426, 19.256], [9.263, 6.778, 24.577], [0.53, 1.723, 20.493], [9.262, 5.408, 23.109], [2.261, 5.415, 23.114], [4.062, 7.037, 20.454], [5.764, 0.43, 20.967], [5.765, 3.974, 24.648], [0.763, 6.483, 12.45], [9.2, 8.193, 20.583], [5.76, 6.781, 24.576], [0.513, 1.58, 22.643], [7.512, 2.826, 24.226], [9.132, 8.998, 13.911], [3.891, 3.047, 18.812], [9.26, 9.218, 24.635], [0.468, 5.625, 19.027], [9.271, 4.381, 19.442], [9.263, 0.165, 23.118], [6.485, 8.153, 16.047], [7.51, 6.821, 22.622], [3.881, 3.049, 16.557], [2.3, 1.806, 16.375], [9.503, 0.486, 14.602], [5.84, 10.467, 17.278], [10.229, 4.646, 13.376], [2.373, 8.823, 16.667], [3.876, 3.217, 12.382], [9.26, 5.69, 20.995], [3.373, 6.882, 12.194], [8.319, 7.478, 12.627], [7.161, 1.554, 17.056], [2.277, 9.525, 18.687], [8.787, 9.52, 16.932], [8.773, 6.928, 16.879], [4.526, 9.347, 15.48], [0.233, 7.448, 15.913], [7.506, 5.513, 19.075], [7.566, 0.41, 19.081], [7.737, 3.018, 18.881], [10.33, 2.66, 14.24], [4.029, 0.403, 19.043], [9.31, 2.967, 20.866], [0.65, 3.069, 16.428], [0.5, 5.038, 15.304]]}, "structure_after_r2SCAN": {"cell_angstrom": [10.5, 10.5, 30.0], "elements": "O O Si Si Si Si O Si O O O Si O O O O O O O O Si Si Si Si O O O O O O O Si O O O O O O Si O Si O O O Si Si Si Si O O Si Si Si O O O Si O O O O O O Si Si Si O O O O O O Hf O O O Hf O Hf O O Hf Hf O Hf O O O O Hf O Hf Hf O O O O O O O O O O O O O O O O Hf O O Hf Hf O Hf O O O O Hf Hf Hf O Hf Hf Hf Hf O O O O O O Hf O O O O Hf Hf O O Hf O Ce O Ce O O O O Ce Ce Ce O O Ac Ac O O O O O O Ce O", "tags": "01000011111001110101001001000010001001101101101111101111101100010011000011211122222122212221112211222121211111121222211212121221121122211211212111111111111111111111111", "positions_angstrom": [[1.488, 1.186, 7.151], [3.852, 1.48, 10.222], [5.208, 3.607, 6.495], [2.001, 6.512, 8.716], [0.108, 1.765, 7.846], [2.524, 10.424, 6.925], [9.121, 2.765, 11.281], [1.915, 7.33, 11.729], [4.562, 5.308, 10.202], [2.908, 0.771, 12.564], [7.426, 1.0, 14.354], [10.142, 4.735, 8.145], [2.964, 9.984, 8.444], [1.731, 8.923, 12.013], [4.505, 9.52, 10.432], [7.006, 9.58, 11.143], [0.076, 7.246, 5.352], [6.315, 3.26, 13.6], [6.92, 10.474, 6.364], [5.286, 8.985, 13.076], [5.449, 0.636, 6.698], [6.545, 5.991, 6.637], [4.746, 6.243, 11.518], [3.738, 6.014, 6.36], [5.057, 3.62, 8.111], [5.462, 1.13, 12.404], [7.717, 6.801, 5.881], [5.443, 2.107, 6.018], [2.614, 6.814, 5.527], [1.752, 9.341, 5.993], [2.061, 7.202, 10.126], [5.653, 4.68, 9.175], [9.348, 0.839, 7.336], [1.266, 7.563, 7.72], [9.023, 8.105, 10.684], [9.539, 5.99, 7.325], [3.376, 6.123, 7.945], [5.834, 7.379, 11.13], [8.293, 4.077, 10.632], [9.103, 8.836, 6.466], [5.566, 8.976, 11.52], [0.343, 1.815, 9.452], [10.342, 3.314, 7.365], [1.125, 10.217, 14.206], [6.066, 1.667, 13.827], [9.23, 7.217, 6.281], [4.027, 1.668, 11.828], [8.095, 8.168, 16.776], [6.747, 3.901, 10.15], [9.104, 4.45, 9.316], [9.984, 1.454, 10.775], [4.172, 0.146, 9.323], [4.907, 4.061, 13.366], [5.032, 1.55, 15.085], [8.471, 5.168, 11.796], [9.099, 6.292, 14.046], [1.564, 10.39, 12.669], [7.96, 9.428, 8.561], [0.397, 0.813, 11.946], [8.965, 0.34, 10.349], [6.523, 4.466, 6.069], [3.907, 4.44, 5.932], [3.986, 0.092, 6.178], [8.274, 9.416, 10.139], [1.427, 7.761, 6.103], [8.323, 10.082, 7.134], [4.058, 4.24, 14.697], [5.436, 5.44, 12.725], [5.176, 6.732, 6.17], [1.083, 5.178, 8.756], [6.45, 5.825, 8.287], [5.37, 0.556, 8.317], [7.793, 2.024, 20.258], [5.96, 5.882, 20.636], [7.738, 4.522, 22.499], [2.444, 0.696, 20.599], [5.97, 9.897, 18.986], [2.416, 3.192, 20.387], [7.738, 8.303, 23.878], [0.743, 7.056, 22.296], [4.238, 4.528, 22.508], [5.989, 5.638, 22.782], [4.236, 8.306, 23.884], [0.587, 8.548, 18.424], [5.988, 0.394, 22.79], [0.738, 4.527, 22.508], [9.488, 1.757, 24.271], [2.503, 4.409, 16.872], [2.487, 1.762, 24.278], [4.238, 3.058, 23.902], [5.988, 1.759, 24.268], [0.759, 7.322, 20.146], [7.696, 7.229, 20.19], [4.505, 8.573, 18.473], [2.488, 9.454, 24.315], [2.488, 4.206, 24.321], [0.579, 0.683, 18.563], [6.003, 3.143, 20.277], [9.484, 4.202, 24.32], [0.741, 9.781, 22.498], [4.23, 1.809, 22.315], [6.059, 8.418, 20.45], [2.487, 7.012, 24.262], [9.332, 1.733, 16.331], [7.737, 1.804, 22.313], [9.518, 0.639, 20.623], [2.462, 5.919, 20.609], [4.273, 5.798, 18.701], [0.597, 3.387, 18.549], [5.976, 4.547, 18.865], [7.641, 8.51, 18.388], [4.226, 7.057, 22.298], [9.526, 9.868, 18.839], [0.74, 8.304, 23.883], [5.99, 9.45, 24.31], [2.488, 0.4, 22.796], [7.738, 9.777, 22.492], [2.51, 8.381, 20.151], [5.972, 3.617, 16.928], [4.236, 9.781, 22.498], [4.158, 1.982, 20.204], [0.738, 3.057, 23.903], [2.485, 4.624, 18.952], [9.489, 7.007, 24.25], [0.739, 1.96, 20.184], [9.488, 5.638, 22.782], [2.488, 5.644, 22.787], [4.285, 7.275, 20.121], [6.012, 0.66, 20.664], [5.991, 4.204, 24.321], [0.86, 6.367, 12.448], [9.426, 8.437, 20.302], [5.986, 7.01, 24.249], [0.74, 1.809, 22.316], [7.738, 3.055, 23.899], [9.033, 9.121, 13.467], [4.105, 3.291, 18.56], [9.487, 9.447, 24.308], [0.73, 5.906, 18.627], [9.463, 4.622, 19.104], [9.49, 0.394, 22.791], [6.864, 8.073, 15.77], [7.736, 7.05, 22.294], [4.037, 3.137, 16.378], [2.579, 1.739, 16.429], [9.556, 0.297, 14.524], [6.169, 10.502, 16.985], [10.187, 4.587, 13.374], [2.605, 8.825, 16.512], [3.977, 3.23, 12.273], [9.518, 5.922, 20.644], [3.419, 6.865, 12.175], [8.202, 7.396, 12.594], [7.262, 1.785, 16.773], [2.52, 9.828, 18.38], [9.11, 9.511, 16.6], [9.08, 6.912, 16.85], [4.825, 9.266, 15.414], [0.78, 7.096, 16.26], [7.685, 5.728, 18.809], [7.799, 0.633, 18.767], [7.951, 3.251, 18.546], [10.503, 2.568, 14.116], [4.339, 0.666, 18.715], [9.507, 3.22, 20.546], [0.803, 2.858, 16.278], [0.354, 4.798, 15.37]]}, "run_times": ["melt and quench of 2 cells with the learned potential PET-MAD, 64 runs (167 atoms): 2,176 to 5,663 s each on 4 vCPUs (AMD EPYC, Intel Xeon).", "r²SCAN relaxation, 126 runs (167 atoms): 623 to 8,731 s each on 16 vCPUs (AMD EPYC, Intel Xeon).", "HSE06 single point, 4 runs (167 atoms): 1,169 to 1,828 s each on 16 vCPUs (AMD EPYC, Intel Xeon).", "r²SCAN relaxation, with no result as it passed its time limit: 21,604 s on 16 vCPUs (Intel Xeon)."]}